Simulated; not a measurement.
{"material": "amorphous Al₅₄P₂₃Si₂₃ oxide", "family": "silicate glasses and oxynitrides", "design": {"base": "Al", "second": "Si", "second_percent": 23, "third": "P", "third_percent": 23, "fourth": null, "fourth_percent": 0, "nitrogen": 0}, "nominal_atomic_percent": {"Al": 18.98, "O": 64.85, "P": 8.08, "Si": 8.08}, "method": "The learned potential PET-MAD-S 1.6 cooled 6 melts of about 99 atoms (starting temperature 3400 to 4300 K) at 75 to 94 K/ps, with its pressure corrected to DFT's, to 45% of their starting temperature, and then to 300 K in a few ps. r²SCAN+rVV10 then relaxed each glass's atoms and volume at 0 K. Springs kept the hot anions from pairing. So fast a quench leaves more disorder than a real glass has, and the composition may really crystallise or unmix. VASP then calculated the cells in r²SCAN+rVV10 at one k-point, without spin. A cell counts as relaxed if no force is over 0.15 eV/Å. A learned potential proposes how the ions follow a strain or a field, and directions in which it slides are pinned. That can leave one cell's modulus a fifth too high. The moduli are Voigt's averages, an upper bound. Neighbours are counted within 1.32 times the cation's usual distance to its three nearest anions, and their means are over the cations. The mean bond length averages each kind of bond's median. The formation energy is from the elements' crystals and molecules, whose runs had their own cutoff and k-meshes, with no correction. The electrons' responses are plain r²SCAN's. The spectrum is of independent electrons on a finer mesh, with the empty bands raised by HSE06's shift. Tauc's line is fitted where α is 30,000 to 200,000 per cm, and no gap is given where it ends well below the cells' lowest transitions. The index is at 633 nm, from ε∞ in a finite field, with that spectrum's dispersion.", "check_against_measurements": {"summary": "Against measurements on dense films and bulk glasses of oxides and oxynitrides, this method's mean error, and its root-mean-square error in a change, were: density 1% low and 5% (45 cases); Young's modulus 18% low and 21% (29 cases); index 1% high and 3% (34 cases); dielectric constant κ 3% low and 37% (76 cases); Tauc gap 13% low and 23% (31 cases, and 1 with no value). Over amorphous materials of all sorts, they were 1% high and 2% for 50 bond lengths, and 1% high and 13% for 53 coordination numbers. No formation energy or thermal conductivity was compared.", "properties": {"density": {"bar": "met", "least_change_taken_as_resolved": "12%"}, "Young's modulus": {"bar": "missed, with an error in a change of 21% (23% among films), against a bar of 11% and 64% for predicting no change", "least_change_taken_as_resolved": "26%"}, "refractive index": {"bar": "missed, with an error in a change of 4.1% among films, against a bar of 3.5% and 19% for predicting no change", "least_change_taken_as_resolved": "7%"}, "dielectric constant κ": {"bar": "missed, with an error in a change of 37% (45% among films), against a bar of 15% and 90% for predicting no change", "least_change_taken_as_resolved": "45%"}, "Tauc gap": {"bar": "missed, with an error in a change of 23%, against a bar of 9% and 39% for predicting no change", "least_change_taken_as_resolved": "26%"}, "mean bond length": {"bar": "missed, with an error in a change of 2.7% among films, against a bar of 2% and 22% for predicting no change", "least_change_taken_as_resolved": "4%"}, "mean coordination number": {"bar": "missed, with an error in a change of 13% (15% among films), against a bar of 10% and 69% for predicting no change", "least_change_taken_as_resolved": "17%"}}}, "density_g_per_cm3": {"mean": 2.568, "standard_error": 0.037, "cells": 6}, "youngs_modulus_gpa": {"mean": 82.977, "standard_error": 3.09, "cells": 6}, "refractive_index": {"mean": 1.542, "standard_error": 0.007, "cells": 4}, "static_dielectric_constant": {"mean": 5.229, "standard_error": 0.236, "cells": 4}, "tauc_gap_ev": {"mean": 6.65, "standard_error": 0.064, "cells": 4}, "mean_coordination": {"mean": 4.159, "standard_error": 0.025, "cells": 6}, "mean_bond_length_angstrom": {"mean": 1.688, "standard_error": 0.002, "cells": 6}, "formation_energy_ev_per_atom": {"mean": -2.935, "standard_error": 0.004, "cells": 6}, "reuss_lower_bound_on_youngs_modulus_gpa": 67.528, "neighbours": {"Al": {"O": {"number": 4.295, "median_distance_angstrom": 1.781}}, "O": {"Al": {"number": 1.253, "median_distance_angstrom": 1.781}, "P": {"number": 0.5, "median_distance_angstrom": 1.526}, "Si": {"number": 0.5, "median_distance_angstrom": 1.616}}, "P": {"O": {"number": 4.0, "median_distance_angstrom": 1.526}}, "Si": {"O": {"number": 4.0, "median_distance_angstrom": 1.616}}}, "spectrum": {"note": "Near and below the gap it includes the defect states that so fast a quench leaves.", "photon_energy_ev": [5.7, 6.2, 6.7, 7.2, 7.7, 8.2, 8.7, 9.2, 9.7], "epsilon_2": [0.0, 0.007, 0.029, 0.084, 0.151, 0.302, 0.468, 0.672, 0.934]}, "notes_on_the_results": {"remarks": ["HSE06's highest filled and lowest empty levels at Γ, which may be a defect's, lie 6.00, 6.02, 6.22, 5.52 eV apart in the cells. It puts the six levels on each side of the gap 1.15 eV further apart, on average, than r²SCAN does.", "Tauc's line is fitted to the cells' mean r²SCAN spectrum of independent electrons, raised by that much, where α is 30,000 to 200,000 cm⁻¹. α first reaches 10,000 cm⁻¹ at 6.95 eV and 100,000 cm⁻¹ at 8.55 eV.", "The cells' own indices are 1.534, 1.552, 1.526, 1.556, and those cells' mean density is 2.593 g/cm³."]}, "run_times": ["melt and quench on the learned potential PET-MAD-S 1.6 (with VASP's single points, to correct its pressure), 6 runs (97 to 102 atoms): 7,301 to 9,218 s each on 4 vCPUs (AMD EPYC).", "r²SCAN+rVV10 relaxation in VASP, 6 runs (97 to 102 atoms): 238 to 411 s each on 16 vCPUs (AMD EPYC, Intel Xeon).", "r²SCAN response to a field in VASP, 4 runs (97 to 102 atoms): 539 to 1,636 s each on 16 vCPUs (AMD EPYC, Intel Xeon).", "r²SCAN+rVV10 force constants in VASP, 4 runs (97 to 102 atoms): 433 to 1,161 s each on 16 vCPUs (AMD EPYC, Intel Xeon).", "r²SCAN+rVV10 elastic constants in VASP, 6 runs (97 to 102 atoms): 563 to 1,877 s each on 16 vCPUs (AMD EPYC, Intel Xeon).", "HSE06 levels in VASP, 4 runs (97 to 102 atoms): 89 to 182 s each on 16 vCPUs (AMD EPYC, Intel Xeon).", "r²SCAN optical spectrum in VASP, 4 runs (97 to 102 atoms): 284 to 1,060 s each on 16 vCPUs (AMD EPYC, Intel Xeon).", "r²SCAN response to a field in VASP (again, by damped steps, as the Born charges had missed their sum rule), 2 runs (97 to 102 atoms): 2,778 to 3,059 s each on 16 vCPUs (AMD EPYC, Intel Xeon)."]}